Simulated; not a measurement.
{"formula": "Mg4Pt5Sb4", "space_group": "R3m", "property": "relaxed structure and formation energy", "method": {"name": "r²SCAN", "program": "our DFT code", "known_error": "On compounds other than oxides and halides in our tests, it missed measured formation enthalpies by 0.06 eV per atom and volumes by 1.6% on average. Its competing phases and elements may have used any of our builds. Put on one zero, their energies agreed within 0.13 meV per atom in nine of ten, but about one magnetic run in fifty ended in another state."}, "notes": ["A learned potential took the relaxation's first steps, and DFT finished it. No distortion of lower symmetry was looked for, except any that an order of spins or orbitals brings, so the crystal may be unstable against one.", "The values with spin–orbit coupling rest on a further run, with no atom moved. All the others leave it out. In our tests on six compounds, our DFT code and VASP differed by 0.01 eV per atom on average in the coupling's effect on the formation energy.", "The hull is built from a list of measured and predicted phases of these elements, in the same method. Most of those were relaxed by a learned potential and then loosely by DFT, which in a few left the potential's cell as it was.", "In our tests the cohesive energies of 22 transition metals missed by 0.4 eV per atom on average, and a compound carries its elements' errors in proportion.", "The states at the Fermi level are averaged over about 0.1 eV.", "A label such as Mg1 counts that element's sites, in the structure's order.", "The formation energy is relative to hcp Mg, fcc Pt and rhombohedral Sb.", "Our list of phases has no other structure of this formula, so none was compared."], "structure": {"cell": {"a": 4.497, "c": 44.091}, "sites": [["Mg", "3a", 0, 0, 0], ["Mg", "3a", 0, 0, 0.2449], ["Mg", "3a", 0, 0, 0.4954], ["Mg", "3a", 0, 0, 0.747], ["Pt", "3a", 0, 0, 0.0604], ["Pt", "3a", 0, 0, 0.3133], ["Pt", "3a", 0, 0, 0.5588], ["Pt", "3a", 0, 0, 0.8083], ["Pt", "3a", 0, 0, 0.9327], ["Sb", "3a", 0, 0, 0.1222], ["Sb", "3a", 0, 0, 0.374], ["Sb", "3a", 0, 0, 0.6236], ["Sb", "3a", 0, 0, 0.8694]], "relaxed_in": "r²SCAN", "before_relaxation": {"source": "a calculated one from the Open Quantum Materials Database", "space_group": "R3m", "cell": {"a": 4.528, "c": 44.14}, "sites": [["Mg", "3a", 0, 0, 0], ["Mg", "3a", 0, 0, 0.2447], ["Mg", "3a", 0, 0, 0.4951], ["Mg", "3a", 0, 0, 0.7465], ["Pt", "3a", 0, 0, 0.0604], ["Pt", "3a", 0, 0, 0.3133], ["Pt", "3a", 0, 0, 0.5579], ["Pt", "3a", 0, 0, 0.8079], ["Pt", "3a", 0, 0, 0.934], ["Sb", "3a", 0, 0, 0.1222], ["Sb", "3a", 0, 0, 0.3744], ["Sb", "3a", 0, 0, 0.6237], ["Sb", "3a", 0, 0, 0.8694]]}}, "values": {"formation_energy_eV_per_atom": -0.693, "energy_above_hull_meV_per_atom": 73, "cohesive_energy_eV_per_atom": 4.19, "band_gap_eV": 0.0, "states_at_fermi_level_per_eV_per_atom": 0.37, "unenhanced_sommerfeld_coefficient_mJ_per_K2_per_mol_of_atoms": 0.88, "density_g_per_cm3": 10.06, "volume_Å3_per_atom": 19.8, "magnetic_order": "none", "formation_energy_with_spin_orbit_eV_per_atom": -0.659, "band_gap_with_spin_orbit_eV": 0.0, "states_at_fermi_level_with_spin_orbit_per_eV_per_atom": 0.37, "dimensions_of_bonding": 3, "is_polar": true, "nearest_neighbours_Å": {"Mg–Pt": 2.66, "Pt–Sb": 2.68}, "neighbours": {"Mg1": "5 Pt (1 at 2.66, 3 at 2.74 and 1 at 2.97 Å) and 6 Sb (3 at 3.16 and 3 at 3.22 Å)", "Mg2": "7 Pt (3 at 2.73, 3 at 2.76 and 1 at 3.01 Å) and 6 Sb (3 at 3.19 and 3 at 3.28 Å)", "Mg3": "4 Pt (3 at 2.75 and 1 at 2.79 Å) and 6 Sb (3 at 3.14 and 3 at 3.16 Å)", "Mg4": "4 Pt (1 at 2.70 and 3 at 2.74 Å) and 6 Sb (3 at 3.13 and 3 at 3.19 Å)", "Pt1 and Pt4": "4 Mg at 2.66 to 2.75 Å and 4 Sb at 2.69 to 2.74 Å", "Pt2": "4 Sb (1 at 2.68 and 3 at 2.79 Å), 4 Mg (3 at 2.74 and 1 at 3.01 Å) and 3 Pt at 3.33 Å", "Pt3": "4 Mg (3 at 2.73 and 1 at 2.79 Å), 4 Sb (3 at 2.78 and 1 at 2.86 Å) and 3 Pt at 3.15 Å", "Pt5": "4 Mg (3 at 2.76 and 1 at 2.97 Å), 4 Sb (1 at 2.79 and 3 at 2.81 Å) and 6 Pt (3 at 3.15 and 3 at 3.33 Å)", "Sb1 and Sb2": "4 Pt at 2.68 to 2.74 Å and 6 Mg at 3.13 to 3.19 Å", "Sb3": "7 Pt (3 at 2.79, 3 at 2.81 and 1 at 2.86 Å) and 6 Mg (3 at 3.22 and 3 at 3.28 Å)", "Sb4": "5 Pt (1 at 2.69, 3 at 2.78 and 1 at 2.79 Å) and 6 Mg (3 at 3.16 and 3 at 3.19 Å)"}, "lowest_mixture_of_other_formulas": [{"formula": "MgPtSb", "space_group": "F-43m", "share_of_atoms": 0.462, "formation_energy_eV_per_atom": -0.787, "structure_is_from": "the Materials Project"}, {"formula": "MgPt", "space_group": "P4/mmm", "share_of_atoms": 0.308, "formation_energy_eV_per_atom": -0.912, "structure_is_by_analogy": true}, {"formula": "PtSb2", "space_group": "Pa-3", "share_of_atoms": 0.231, "formation_energy_eV_per_atom": -0.53, "structure_is_from": "the Materials Project"}], "energy_above_that_mixture_meV_per_atom": 73}, "notes_on_the_results": {"notes": ["No lower state came from starting with parallel or opposed spins."]}, "run_times": {"relaxation_and_ground_state": ["The learned potential PET-MAD, first guess at the structure, which DFT may not use (13 atoms): 13 s on 4 vCPUs (AMD EPYC).", "Our DFT code, r²SCAN single point, 8 runs (13 atoms): from 17 s (128 k-points, light settings) to 33 s (128 k-points, spin-polarised, light settings) on 4 vCPUs (Intel Xeon), summing to 3.9 min.", "Our DFT code, r²SCAN single point, 3 runs: from 12 s (13 atoms, 432 k-points) to 51 s (26 atoms, 64 k-points, spin-polarised, light settings) on 16 vCPUs (Intel Xeon), summing to 83 s.", "Our DFT code, r²SCAN relaxation (13 atoms, 169 k-points, 5 steps): 11 s on 16 vCPUs (Intel Xeon).", "Our DFT code, r²SCAN single point with band energies (13 atoms, 196 k-points, bands at 104 k-points): 17 s on 16 vCPUs (Intel Xeon).", "Our DFT code, r²SCAN single point with density of states (13 atoms, 100 k-points, 800-point k-mesh for the density of states): 19 s on 16 vCPUs (Intel Xeon).", "Our DFT code, r²SCAN+SOC single point with density of states (13 atoms, 100 k-points, 800-point k-mesh for the density of states): 69 s on 16 vCPUs (Intel Xeon).", "Together these used 69 vCPU-minutes."]}}